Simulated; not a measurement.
{"step": "SiHCl3* → SiHCl2* + Cl*", "covered_by": "CO*, 9 in the cell, or 7.8 a nm²", "face": "NiSi₂(111)", "about": "Part of a network of reactions for the thermal atomic layer deposition of NiSi2 on itself. The slab was cut from the crystal at rev-vdW-DF2's lattice (a = 5.437 Å), and is 10.9 Å thick, with its lowest 50% of atoms held and Si outermost. In rev-vdW-DF2 it had the lowest surface energy of 18 endings of 9 low-index faces that aren't polar, each in its smallest cell, at chemical potentials midway between those of the film's equilibria with its two neighbouring solids. In rev-vdW-DF2's tests of this slab with Cl, CO and an adatom, a finer k-mesh than the energies' moved an energy of adsorption by up to 0.02 eV (2.5%), a wider cell (where the site was the same) by 0.009 eV (1.1%), and more held layers by 0.01 eV (1.2%), where the percentages are of those energies' mean size.", "method": "Plane-wave PAW DFT in our DFT code. rev-vdW-DF2 made the structures and vibrations, from starts that learned potentials proposed, and r²SCAN+rVV10, optB88-vdW and RPBE are single points on those structures. optB88-vdW is close kin to rev-vdW-DF2, so their agreement shows little. RPBE has no dispersion, so it binds large fragments too weakly, to the slab and to each other. A star marks what is adsorbed. Energies are electronic, with no zero-point energy unless they say so. PET-MAD ran with D3 dispersion. The slab is Ni36Si72, with its lowest 54 atoms held, in a cell of 1.15 nm² by 30 Å, with a dipole correction. Its k-mesh is 2×2 shifted for structures and 3×3 shifted for energies, which are extrapolated from a Gaussian smearing of 0.2 eV. Each energy had a search for lower electronic states. rev-vdW-DF2's also tested for a magnet, and the other methods have spin only where it found one. In a bond or a structure the slab's atoms are marked (s) and the layer's (l), and z is from the slab's highest atom under the layer alone. Atoms count as bonded within 1.22 times the sum of their covalent radii plus 0.1 Å, and hollows of different stacking aren't told apart. Wavenumbers are with the slab held still, so by the reduced mass the stretch of a bond to one of its atoms is too low, by up to about half where that atom is much the lighter. The layer is held still too, so the stretch of a heavy atom's bond to one of its light atoms can be several times too low. The layer's copies are spectators, and whatever the equation names is added to them. Every structure has that same count, which stay whole on the slab but are arranged anew, and its energy is taken against the layer alone, as its own search arranged it, which needn't be the lowest way. What is added can squeeze the spectators into the rest of a small cell, which can cost more than on a wide face at this coverage. Only a metal atom that is added, bare or in a complex, may bond to spectators, and not if one of its ligands is their like. Any other bond to one counts as another species, and so as another step. Whether such a layer would form, or last at a process's temperature, isn't tested here. Each reactant and product is at its lowest found, in a cell of its own with the whole layer. But SiHCl3* was sought by landing the free molecule, so a lower form may lie behind a barrier. A path may pass through such a form, and the values still count from the given one.", "the_layer_alone_in_rev-vdW-DF2": {"copies_by_their_bonds": {"C to 1 Si": 5, "C to 1 Ni and 1 Si": 4}}, "search": "The learned potential PET-MAD began 18 scans and 40 guesses with the bonds half made, tried tops in 112 further arrangements of the spectators, and refined the lowest. DFT tried 1 of its lowest paths, and a lower one may exist. Moves between sites, of the spectators too, are taken to be faster than the step.", "known_errors": ["Against 15 barriers of small molecules on Ru, Rh, Ir and NiAl, derived from measurements (three are those of functionals that match molecular beams, one of them RPBE), the mean absolute error was 0.41 eV (46% of the mean size) in rev-vdW-DF2, 0.50 (55%) in r²SCAN+rVV10, 0.35 (39%) in optB88-vdW and 0.16 (18%) in RPBE. On average rev-vdW-DF2 put the 7 from the gas 0.56 eV (77%) too low, the 5 splittings on the surface 0.29 eV (31%) too low and the 3 recombinations 0.28 eV (22%) too high. In rev-vdW-DF2, 29 differences between them of over 0.2 eV (0.87 on average) were 58% off, and 86% had the right sign. So rev-vdW-DF2 missed our pass mark (0.2 eV and 25%, with differences under 50% off and 85% right in sign). RPBE met it. Trends between faces are barely tested. No measured case had a halogen, a precursor or a large ligand, or was on Mo or a silicide.", "That check is of clean faces. Among spectators only two values were checked, water's binding among O on Ru and CO's barrier to burning among O on Rh (with 0.44 of a layer, against the measured 0.5), and the mean absolute error was 0.18 eV (20% of the mean size) in rev-vdW-DF2, 0.33 (37%) in r²SCAN+rVV10, 0.18 (21%) in optB88-vdW and 0.27 (30%) in RPBE. These are too few for a pass.", "A lower arrangement may exist. A fragment that is no step's reactant has seldom had such a start.", "Of 161 random states and tops on covered faces, a search twice as long from another seed found one lower by over 0.1 eV for 29 (18%), by 1.12 eV at most, and only a higher one for 25. It found one for 1 of the 2 that had none.", "In 14 random cases with no spin in the narrower cells, VASP's r²SCAN+rVV10 gave the saddles' heights over their two ends within 0.008 eV of this program's on average (1.0% of their mean size), and 0.04 eV at worst."], "outcome": "The top is a saddle that was converged on DFT's forces, with a negative curvature along its mode. DFT relaxations from its two sides gave the structures before and after it. Those could stop at 0.05 eV/Å, so either may be a shelf and no true minimum.", "top_above_the_free_molecule_eV": {"covered": {"r²SCAN+rVV10": 0.93, "optB88-vdW": 0.72, "RPBE": 2.01, "signs": "agree"}, "clean": {"rev-vdW-DF2": 0.1, "r²SCAN+rVV10": 0.23, "optB88-vdW": -0.01, "RPBE": 1.1}}, "top_above_the_products_eV": {"covered": {"rev-vdW-DF2": 2.04, "r²SCAN+rVV10": 2.26, "optB88-vdW": 2.05, "RPBE": 1.91, "range": "0.35 eV, 17% of their mean size (0.22 eV without RPBE)"}, "clean": {"rev-vdW-DF2": 1.4, "r²SCAN+rVV10": 1.67, "optB88-vdW": 1.39, "RPBE": 1.61}}, "rates": {"about": "By transition-state theory, at kT/h over the highest in free energy of the top and the two sides, with no tunnelling, diffusion or count of equivalent paths. Where two fragments meet, a constant is per site, and is to be multiplied by both coverages. The adsorbate's atoms vibrate harmonically on a rigid slab, with imaginary modes and those under 50 cm⁻¹ raised to that, which understates the entropy of what is loosely bound. They leave out the layer's own vibrations and the entropy of its arrangements. The reactants apart have no energy here, so no rise to them is counted.", "°C": [200, 300, 400], "backward": {"rev-vdW-DF2_zero_point_change_to_the_top_eV": -0.05, "rev-vdW-DF2_prefactor_over_the_top_at_300_°C_per_s": "3.7e+13", "log10_rate_constant_per_s": {"rev-vdW-DF2": [-7.7, -4.0, -1.3], "r²SCAN+rVV10": [-10.0, -5.9, -2.9], "optB88-vdW": [-7.8, -4.0, -1.3], "RPBE": [-6.3, -2.8, -0.3], "range": [3.7, 3.1, 2.6], "range_without_RPBE": [2.3, 1.9, 1.6]}}}, "in_rev-vdW-DF2": {"apart": {"Cl*": "Cl to 1 Si", "SiHCl2*": "Si to 1 Si"}, "along_the_path": {"before": {"eV_against_the_top_on_the_structures_mesh": -1.36, "parting_Si2–Cl4_Å": 2.04, "bonded": "it lies clear of the slab"}, "top": {"eV_against_the_top_on_the_structures_mesh": 0.0, "parting_Si2–Cl4_Å": 2.75, "bonded": "Cl to 1 Si"}, "after": {"eV_against_the_top_on_the_structures_mesh": -0.04, "parting_Si2–Cl4_Å": 3.18, "bonded": "Cl to 1 Si"}}, "at_the_top": {"bonds_to_the_slab_Å": {"Cl4–Si(s)": [2.2]}, "own_bonds_Å": {"Cl1–Si2": 2.06, "Si2–H3": 1.5, "Si2–Cl5": 2.06}, "bader_charge_e": -0.55, "bader_charges_e": {"Cl1": -0.71, "Si2": 2.14, "H3": -0.58, "Cl4": -0.68, "Cl5": -0.72}, "work_function_eV": {"the_layer_alone": 5.31, "with_it": 4.92}, "moment_of_the_cell_μB": 0.8, "wavenumbers_cm-1": "173i 32 35 51 56 67 118 127 173 226 423 538 559 692 2067", "to_the_nearest_spectators_Å": ["Cl4–C(l) 3.12", "Cl4–C(l) 3.18", "Cl4–C(l) 3.19"], "structure_Å": "Cl1 0.00 0.00 3.53; Si2 1.21 -1.55 4.15; H3 1.07 -1.66 5.64; Cl4 3.15 -1.20 2.23; Cl5 0.52 -3.33 3.35; Si(s) 3.08 -2.10 0.23; C(l) 5.36 0.87 1.50; C(l) 3.35 -3.97 0.68; C(l) 2.25 1.55 0.88"}}, "notes": ["In rev-vdW-DF2 the reactant's state has a rearranged layer and slab, which by themselves lie 0.77 eV below those against which the top is taken. The path wasn't joined to it, so no energy or rate is taken from that state.", "The two faces' tops are bound in unlike ways, so their difference includes a change of path."], "doubts": ["Some of these results are doubtful; see the notes after them."], "notes_on_the_results": {"doubts": ["In rev-vdW-DF2 1 of 3 starts of Cl* didn't stay as they were. The lowest of those bonded to a spectator, or changed or pushed off one, 0.48 eV below the given state, which may be short-lived.", "In rev-vdW-DF2 2 of 3 starts of SiHCl2* didn't stay as they were. The lowest of those bonded to a spectator, or changed or pushed off one, 0.57 eV below the given state, which may be short-lived.", "The top, with the layer, moves an atom of the slab by about 0.86 Å, so it doesn't simply lie on the face as that was cut.", "The layer itself may not last. In rev-vdW-DF2 a structure of it in which two copies came within bonding distance lay 0.56 eV lower, and was set aside.", "In rev-vdW-DF2 the minimum just after the top is shallow, and lies about 2.00 eV above the products' own states. The way on from there wasn't followed, so the barrier may be too low.", "Past the top one product has yet to bond to the surface. DFT didn't follow the rest of the way, so the barrier may be too low."]}, "run_times": ["a search for a fragment's layers with the learned potential PET-MAD (144 atoms): 4,482 s on 16 vCPUs (AMD EPYC).", "anneals by molecular dynamics, and relaxations with a learned potential, and not DFT (126 atoms): 130 s on one shared H100.", "relaxations with a learned potential, and not DFT (126 atoms): 2 s on one shared H100.", "rev-vdW-DF2 relaxation of a slab in our DFT code, 5 runs (126 atoms): 168 to 413 s each on 16 vCPUs (AMD EPYC).", "rev-vdW-DF2 single point on a slab in our DFT code, with a search for lower electronic states, 4 runs (126 to 131 atoms): 54 to 2,163 s each on 16 vCPUs (AMD EPYC, Intel Xeon).", "a search for a fragment's poses with the learned potential PET-MAD (113 atoms): 843 s on 16 vCPUs (Intel Xeon).", "a search for a step's saddles with the learned potential PET-MAD, 2 runs (113 to 131 atoms): 2,363 to 3,094 s each on 16 vCPUs (AMD EPYC).", "a search for a fragment's poses among spectators with the learned potential PET-MAD (131 atoms): 854 s on 16 vCPUs (AMD EPYC).", "rev-vdW-DF2 search for a saddle and its ends in our DFT code, with the learned potential PET-MAD choosing the steps, 2 runs (131 atoms): 904 to 5,783 s each on 16 vCPUs (AMD EPYC, Intel Xeon).", "r²SCAN+rVV10 single point on a slab in our DFT code, with a search for lower electronic states (126 atoms): 183 s on 16 vCPUs (AMD EPYC).", "optB88-vdW single point on a slab in our DFT code, with a search for lower electronic states (126 atoms): 225 s on 16 vCPUs (Intel Xeon).", "RPBE single point on a slab in our DFT code, with a search for lower electronic states (126 atoms): 95 s on 16 vCPUs (AMD EPYC).", "r²SCAN+rVV10 single point on a slab in our DFT code, with a search for lower electronic states, 2 runs (131 atoms): 268 to 492 s each on 32 vCPUs (AMD EPYC, Intel Xeon).", "optB88-vdW single point on a slab in our DFT code, with a search for lower electronic states, 2 runs (131 atoms): 164 to 677 s each on 32 vCPUs (AMD EPYC, Intel Xeon).", "RPBE single point on a slab in our DFT code, with a search for lower electronic states, 2 runs (131 atoms): 123 to 174 s each on 32 vCPUs (AMD EPYC).", "rev-vdW-DF2 force constants of an adsorbate by finite differences in our DFT code, 2 runs (131 atoms): 641 to 1,424 s each on 16 vCPUs (AMD EPYC, Intel Xeon).", "rev-vdW-DF2 single point on a slab in our DFT code, with a search for lower electronic states (131 atoms): 365 s on 32 vCPUs (Intel Xeon)."]}